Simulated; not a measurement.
{"formula": "Ag(C2H6N2S)(CN)", "space_group": "P-1", "property": "relaxed structure and formation energy", "method": {"name": "r²SCAN+rVV10", "program": "dft", "known_error": "On molecular and organic crystals with hydrogen in our tests, none with a Hubbard U, it put 14 formation energies 0.1 eV per atom below their measured enthalpies, and made volumes 5% too small, on average. Its competing phases and elements may have used one too. Put on one zero, their energies agreed within 0.13 meV per atom in nine of ten, but about one magnetic run in fifty ended in another state."}, "notes": ["The hull is built from a list of measured and predicted phases of these elements, in the same method. Most of those were relaxed by a learned potential and then loosely by DFT, which in a few left the potential's cell as it was.", "In our tests the cohesive energies of 22 transition metals missed by 0.4 eV per atom on average, and a compound carries its elements' errors in proportion.", "The formation energy leaves out zero-point energy, which matters with so much hydrogen, and in our tests those of compounds rich in N–H bonds lay 0.06 to 0.19 eV per atom below their measured enthalpies.", "An organic compound can lie far above the hull and still keep, since its bonds change only over high barriers.", "A label such as C1 counts that element's sites, in the structure's order.", "The formation energy is relative to fcc Ag, graphite, N₂ molecules, H₂ molecules and orthorhombic S₈.", "r²SCAN+rVV10 puts Cu's and Ag's filled d levels too high, so such a compound's gap is typically 0.6 to 1.1 eV too narrow, and can close."], "values": {"formation_energy_eV_per_atom": -0.072, "energy_above_hull_meV_per_atom": 170, "cohesive_energy_eV_per_atom": 4.2, "band_gap_eV": 3.39, "gap_is_direct": false, "least_direct_gap_eV": 3.44, "density_g_per_cm3": 2.39, "volume_Å3_per_atom": 11.1, "magnetic_order": "none", "dimensions_of_bonding": 1, "is_polar": false, "nearest_neighbours_Å": {"N–H": 1.02, "C–H": 1.09, "C–N": 1.17, "C–S": 1.73, "Ag–C": 2.11}, "neighbours": {"Ag": "2 C at 2.11 and 2.60 Å, 2 S at 2.43 and 2.72 Å and 1 Ag at 2.84 Å [AgC₂S₂, with angles of 86 to 134°]", "C1": "1 N at 1.17 Å and 2 Ag at 2.11 and 2.60 Å", "C2": "3 H at 1.09 Å and 1 N at 1.45 Å", "C3": "2 N at 1.32 and 1.33 Å (121° apart) and 1 S at 1.73 Å", "N1": "1 C at 1.17 Å", "N2": "1 H at 1.02 Å and 2 C at 1.33 and 1.45 Å (C–N–C 124°)", "N3": "2 H at 1.02 Å (117° apart) and 1 C at 1.32 Å", "H1, H3 and H6": "1 C at 1.09 Å", "H2": "1 N at 1.02 Å, facing 1 S at 2.36 Å (N–H···S 163°)", "H4": "1 N at 1.02 Å, facing 1 N at 2.03 Å (N–H···N 165°)", "H5": "1 N at 1.02 Å, facing 1 N at 1.94 Å (N–H···N 167°)", "S": "1 C at 1.73 Å and 2 Ag at 2.43 and 2.72 Å"}, "lowest_mixture_of_other_formulas": [{"formula": "(NH4)2S", "space_group": "Fm-3m", "share_of_atoms": 0.393, "formation_energy_eV_per_atom": -0.377, "structure_is_from": "OQMD"}, {"formula": "C3H6N6", "space_group": "P2_1/c", "share_of_atoms": 0.357, "formation_energy_eV_per_atom": -0.23}, {"formula": "C", "share_of_atoms": 0.143}, {"formula": "Ag2S", "space_group": "P2_1/c", "share_of_atoms": 0.107, "formation_energy_eV_per_atom": -0.107, "structure_is_from": "the Materials Project"}], "energy_above_that_mixture_meV_per_atom": 170}, "structure": {"cell": {"a": 3.979, "b": 9.26, "c": 9.59, "alpha": 115.69, "beta": 98.68, "gamma": 94.2}, "sites": [["Ag", "2i", 0.2078, 0.1416, 0.0207], ["C", "2i", 0.1232, 0.1192, 0.2231], ["C", "2i", 0.3102, 0.5852, 0.3804], ["C", "2i", 0.4184, 0.7202, 0.217], ["N", "2i", 0.0903, 0.1186, 0.3416], ["N", "2i", 0.2546, 0.6018, 0.2357], ["N", "2i", 0.3623, 0.1614, 0.6632], ["H", "2i", 0.1526, 0.473, 0.3578], ["H", "2i", 0.0964, 0.5115, 0.1385], ["H", "2i", 0.2401, 0.6876, 0.4776], ["H", "2i", 0.2428, 0.0701, 0.6786], ["H", "2i", 0.2993, 0.1577, 0.5541], ["H", "2i", 0.5798, 0.577, 0.4156], ["S", "2i", 0.3329, 0.7119, 0.0309]], "relaxed_in": "r²SCAN+rVV10", "before_relaxation": {"source": "a measured one from the Crystallography Open Database", "space_group": "P-1", "cell": {"a": 4.113, "b": 9.472, "c": 9.679, "alpha": 113.92, "beta": 98.19, "gamma": 97.72}, "sites": [["Ag", "2i", 0.1254, 0.1536, 0.0153], ["C", "2i", 0.1194, 0.1178, 0.223], ["C", "2i", 0.2433, 0.5934, 0.3815], ["C", "2i", 0.4168, 0.7188, 0.2159], ["N", "2i", 0.1297, 0.1166, 0.3411], ["N", "2i", 0.2342, 0.6044, 0.2346], ["N", "2i", 0.3704, 0.1642, 0.6655], ["H", "2i", 0.095, 0.4947, 0.3634], ["H", "2i", 0.096, 0.5286, 0.1518], ["H", "2i", 0.1672, 0.6833, 0.4534], ["H", "2i", 0.2501, 0.0887, 0.6791], ["H", "2i", 0.3484, 0.1616, 0.5727], ["H", "2i", 0.4738, 0.5948, 0.4262], ["S", "2i", 0.3677, 0.7077, 0.0293]]}}, "measured": ["Measured at 173 K: a = 4.113 Å, b = 9.472 Å, c = 9.679 Å, α = 113.92°, β = 98.19° and γ = 97.72° (Inorganic Chemistry, 2000; COD 4321217). The relaxed volume is 6.7% smaller. In the measured cell, the relaxed fractional coordinates put the farthest atom 0.50 Å from its measured place. One C atom's nearest N in the measured crystal lies at 1.14 Å, and in the relaxed one those two lie 1.17 Å apart. Either the calculation or the measurement may be at fault, since published coordinates are often much less sure than the cell."], "notes_on_the_results": {"notes": ["DFT reaches this structure both by itself and after a learned potential has taken the relaxation's first steps. No distortion of lower symmetry was looked for, except any that an order of spins or orbitals brings, so the crystal may be unstable against one.", "Its volume ends 7% smaller than in the measured structure from which it began. The calculation leaves out thermal and zero-point expansion.", "The strongest bonds, judged by their lengths, form chains, and the shortest contact between those is N–H at 1.94 Å. Between atoms other than H it is N–N at 2.95 Å.", "No other structure of this formula was found to lie lower.", "No moments survive from a start with parallel spins.", "The band gap is indirect, from Γ to the zone-boundary point k = (0, 0, 0.5). The least direct gap lies at the zone-boundary point k = (0, 0, 0.5). Here k is in the reciprocal axes of the conventional cell."]}, "run_times": {"relaxation_and_ground_state": ["The learned potential PET-MAD, first guess at the structure, which DFT may not use (28 atoms): 18 s on 4 vCPUs (AMD EPYC).", "r²SCAN+rVV10 single point, 2 runs (28 atoms, 36 k-points, spin-polarised): 9 to 10 s each on 16 vCPUs (AMD EPYC).", "r²SCAN+rVV10 relaxation, 5 runs (28 atoms): from 9 s (40 k-points, 2 steps) to 36 s (36 k-points, 20 steps) on 16 vCPUs (AMD EPYC), summing to 98 s.", "r²SCAN+rVV10 single point with band energies, 2 runs (28 atoms, 40 k-points): 8 s (bands at 14 k-points) and 14 s (bands at 128 k-points) on 16 vCPUs (AMD EPYC).", "Together these used 38 vCPU-minutes."]}}